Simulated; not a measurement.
{"step": "Al–O + H₂ → Al–H + H–O", "site": "one of the stack's own Al–O bonds", "place": "1.0 Å into the amorphous Al₂O₃ from interface 1, the upper As-terminated (001) face of In₀.₅Ga₀.₅As under Al₂O₃", "stack": "Al₂O₃ on As-terminated In₀.₅Ga₀.₅As(001)", "series": ["the reactions of one bond (at Al171–O246, one of the stack's own Al–O bonds) in a stack of Al₂O₃ on As-terminated In₀.₅Ga₀.₅As(001), by the reagent", "the step X–Y + H₂ → X–H + H–Y (X and Y are the bond's own atoms), at the bonds of one interface in a stack of Al₂O₃ on As-terminated In₀.₅Ga₀.₅As(001), at interface 1, the upper As-terminated (001) face of In₀.₅Ga₀.₅As under Al₂O₃"], "model": "The clean cell has 247 atoms and is 11.8 × 11.7 Å in the plane. It repeats 20 Å of In₀.₅Ga₀.₅As and 12 Å of amorphous Al₂O₃, with no vacuum. The cell is a periodic stack of 20 Å of In₀.₅Ga₀.₅As(001), at its own r²SCAN lattice in the plane, and 12 Å of amorphous Al₂O₃, of about 3.2 g/cm³. The alloy is ordered, with In and Ga in alternate planes that are normal to the interface. The channel's two faces have 13 As–Al and 4 As–H bonds, and 4 As–As between their own atoms. The film has just enough oxygen to close every shell. The learned potentials NEP89 and PET-MAD melted the film and cooled it over about 110 ps, with restraints that kept the faces' chosen bonds, the layers and a small dipole, and kept it from crystallising. It was chosen from several such quenches for a clean gap and a weak field in the channel, in r²SCAN. r²SCAN made and undid 12 defects in it, to let it settle, and relaxed its atoms and its period. A real interface has many local structures, and this is only one model. Its faces' As was allowed to bond to the film's metal but not to O, which sets a large dipole. Seven As atoms there are threefold. In HSE06 the film's bands, and probably its defects' levels with them, lie 1.7 eV lower against the channel than on a cation-terminated (001) face, and the barrier for electrons is 1.1 eV in place of 2.8. Measured barriers are nearer the latter.", "method": "Plane-wave PAW DFT in our DFT code, with waves that fade out about a cutoff of 510 eV and end at 561, the one k-point (¼, ¼, ¼) and 0.01 eV of Gaussian smearing. A model of springs sketched routes for this step, with its possible partners and the sides from which they meet. PET-MAD and another learned potential followed those, and proposed 2 routes. The meta-GGA r²SCAN took a single point at each one's top, and relaxed the ends of each, with all atoms free in a fixed lattice. It ran a climbing-image nudged elastic band of five inner images on 1 of them. The screened hybrid HSE06 then relaxed that route's ends and band again. The values in the double range-separated hybrid HISS are single points on HSE06's structures. The values in r²SCAN+rVV10 and the GGA RPBE are single points on r²SCAN's structures. The periodic images of each stage's fitted dipole are removed by this study's own model of layered dielectrics. Every functional's start, top and end were solved with a search for lower electronic states. This is one step at one site of one model, and another mechanism can be lower. The energies have no vibrations, tunnelling or temperature.", "known_errors": "Against 10 measured activation energies of H₂'s reaction with dangling bonds and of the H's loss, with zero-point terms, HSE06 was 0.35 eV off on average (16% of their size). That missed our marks, but beat predicting no change between like cases. The others' mean misses were: HISS 0.36 eV (17%), r²SCAN 0.39 eV (18%). At the Si and Ge of a channel, its barriers counted from H₂ in the gas were on average 0.33 eV too low (21%), and its energies to free an H atom 0.48 eV too high (18%). Some of the measured barriers count from H₂ dissolved in the oxide, which could move that first error by 0.1 eV (6%) either way. Those are all in Si, SiGe, SiC or SiO₂, and no other material's, passivant's or step's energy was checked. In 162 cases drawn at random, a wider search from another seed found a top over 0.1 eV lower in r²SCAN for 11, by up to 1.05 eV (65% of its barrier). In 124 cases, VASP's r²SCAN barrier on the same structures differed by 0.01 eV on average (0.9%).", "notes": ["In HSE06 and r²SCAN no part of the molecule ends on the bond's own Al171."], "conventions": "The reaction energy is the end's less the start's. Each is this route's own local minimum, with the reactants or the products side by side, and their lowest form can lie well under it. Atoms keep their numbers in the clean stack, but for added ones and the site's own H, which follow those, and z runs across the layers. Each near atom is given in one periodic image, so a bond may cross the cell's edge. An IAO charge is an atom's charge in our DFT code's intrinsic atomic orbitals.", "bonds_in_HSE06": {"broken": ["Al171–O246", "H248–H249"], "formed": ["Al180–H248", "O246–H249"]}, "barrier_eV": {"HSE06": 2.08, "HISS": 2.14, "r²SCAN": 2.21, "r²SCAN+rVV10": 2.21, "RPBE": 2.21}, "reverse_barrier_eV": {"HSE06": 0.23, "HISS": 0.21, "r²SCAN": 0.28, "r²SCAN+rVV10": 0.29, "RPBE": 0.33}, "reaction_energy_eV": {"HSE06": 1.85, "HISS": 1.93, "r²SCAN": 1.94, "r²SCAN+rVV10": 1.92, "RPBE": 1.88}, "eV over the neutral site alone and H₂ in the gas": {"start": {"HSE06": 0.17, "HISS": 0.12, "r²SCAN": 0.11, "r²SCAN+rVV10": 0.01, "RPBE": 0.43}, "top": {"HSE06": 2.25, "HISS": 2.26, "r²SCAN": 2.33, "r²SCAN+rVV10": 2.22, "RPBE": 2.64}, "end": {"HSE06": 2.02, "HISS": 2.06, "r²SCAN": 2.05, "r²SCAN+rVV10": 1.93, "RPBE": 2.31}}, "agreement_of_the_functionals": {"spread_of_the_barrier": "0.13 eV, or 6% of HSE06's barrier", "all_give_the_reaction_energy_one_sign": true}, "paths": {"HSE06": {"distance_along_it_angstrom": [0.0, 0.97, 2.28, 4.5, 6.6, 7.88, 10.02], "uncorrected_energy_eV": [0.0, 0.03, 0.08, 0.95, 1.26, 2.08, 1.85], "lengths_angstrom": {"Al171–O246": [1.94, 1.94, 1.94, 1.9, 1.81, 1.84, 2.46], "Al171–H248": [4.16, 4.15, 3.6, 3.25, 3.79, 3.41, 2.84], "Al180–H248": [3.45, 3.68, 2.92, 2.11, 2.16, 1.66, 1.64], "O246–H249": [3.96, 3.63, 3.49, 2.2, 1.97, 1.12, 0.97], "H248–H249": [0.75, 0.75, 0.75, 0.76, 0.75, 1.05, 2.11]}}, "r²SCAN": {"distance_along_it_angstrom": [0.0, 1.04, 2.09, 3.6, 4.92, 6.33, 7.37], "uncorrected_energy_eV": [0.0, 0.01, 0.0, 0.27, 0.82, 2.21, 1.94], "lengths_angstrom": {"Al171–O246": [1.95, 1.95, 1.95, 1.95, 1.93, 2.03, 2.52], "Al171–H248": [4.14, 3.72, 4.08, 3.35, 3.03, 2.92, 2.86], "Al180–H248": [3.42, 3.25, 3.38, 2.68, 2.16, 1.69, 1.64], "O246–H249": [3.91, 4.06, 3.87, 2.77, 2.04, 1.07, 0.97], "H248–H249": [0.75, 0.75, 0.75, 0.74, 0.75, 1.21, 2.15]}}}, "hydrogen's_vibrations_in_r²SCAN": {"moving_atoms_with_all_others_held": ["H248", "H249"], "harmonic_modes_per_cm": {"start": [220, 291, 316, 404, 472, 4288], "top": ["558i", 552, 1122, 1267, 1608, 2192], "end": [462, 765, 952, 988, 1614, 3458], "H₂ in the gas": [4437]}, "zero_point_energy_to_add_eV": {"barrier": {"H": 0.046, "D": 0.033}, "top_over_H₂_in_the_gas": {"H": 0.14, "D": 0.1}, "reverse_barrier": {"H": -0.093, "D": -0.066}, "reaction_energy": {"H": 0.139, "D": 0.099}}}, "rates": {"about": "Estimates as (kT/h) exp(−barrier/kT), with any zero-point term above, and with no entropy or tunnelling. They are for atoms that already lie as at that end, so the supply of a reactant isn't in them. A barrier under 0.15 eV has none, nor has a path with no top between its ends, or an end that is held or that lies over a dip. The isotope ratio is from the harmonic partition functions of the modes above. An error of 0.1 eV is a factor of 18 at 125 °C, and of 6 at 400 °C.", "forward at 125 °C": {"log10_per_second": {"HSE06": -14.0, "HISS": -14.8, "r²SCAN": -15.6, "r²SCAN+rVV10": -15.6, "RPBE": -15.6}, "spread_in_decades": 1.6, "rate_over_that_with_D_for_every_moving_H": 1.5}, "forward at 400 °C": {"log10_per_second": {"HSE06": -2.8, "HISS": -3.2, "r²SCAN": -3.7, "r²SCAN+rVV10": -3.7, "RPBE": -3.7}, "spread_in_decades": 0.9, "rate_over_that_with_D_for_every_moving_H": 1.7}, "reverse at 125 °C": {"log10_per_second": {"r²SCAN": 10.6, "r²SCAN+rVV10": 10.4, "RPBE": 9.9}, "spread_in_decades": 0.7, "rate_over_that_with_D_for_every_moving_H": 2.6}, "reverse at 400 °C": {"log10_per_second": {"r²SCAN": 11.7, "r²SCAN+rVV10": 11.7, "RPBE": 11.4}, "spread_in_decades": 0.3, "rate_over_that_with_D_for_every_moving_H": 2.0}}, "electrons_in_HSE06": {"gap of In₀.₅Ga₀.₅As, eV": 0.52, "start": {"iao_charges": {"H248": 0.0, "H249": 0.02, "Al171": 1.11, "O246": -0.92}}, "top": {"iao_charges": {"H248": -0.22, "H249": 0.3, "Al171": 1.11, "O246": -0.86}}, "end": {"iao_charges": {"H248": -0.29, "H249": 0.39, "Al171": 1.08, "O246": -0.76}}}, "ends_in_HSE06": {"start": [{"atom": "H248", "bonds_angstrom": {"H249": 0.75}}, {"atom": "H249", "bonds_angstrom": {"H248": 0.75}}, {"atom": "Al171", "bonds_angstrom": {"O145": 1.794, "O151": 1.911, "O246": 1.944, "O191": 1.958, "As103": 2.427}}, {"atom": "O246", "bonds_angstrom": {"Al180": 1.76, "Al114": 1.772, "Al171": 1.944}, "bond_angles_degrees": [94.6, 94.9, 136.7]}], "end": [{"atom": "H248", "bonds_angstrom": {"Al180": 1.644}}, {"atom": "H249", "bonds_angstrom": {"O246": 0.97}}, {"atom": "Al171", "bonds_angstrom": {"O145": 1.75, "O151": 1.847, "O191": 1.903, "As103": 2.432}, "bond_angles_degrees": [99.6, 100.6, 102.7, 111.8, 114.3, 123.4]}, {"atom": "O246", "bonds_angstrom": {"H249": 0.97, "Al114": 1.81, "Al180": 1.922}, "bond_angles_degrees": [102.2, 114.6, 140.7]}]}, "near_atoms_in_HSE06_angstrom": {"start": {"H249": [-3.17, 1.84, -0.75], "H248": [-3.18, 1.17, -1.08], "O246": [0.39, 0.56, 0.43], "Al180": [-1.01, 0.4, 1.48], "Al114": [2.15, 0.38, 0.58], "Al171": [0.42, 2.51, 0.5], "O151": [-1.04, 2.17, 1.69], "O154": [-0.24, -0.21, 3.01], "O148": [-0.4, -2.55, 1.32], "O128": [-2.66, -0.21, 1.2], "In95": [-0.97, 0.4, -2.85], "As98": [-1.93, -1.81, -1.65], "As103": [0.07, 2.65, -1.89], "O132": [2.26, -0.38, 2.21], "O191": [2.28, 2.15, 1.0], "Al135": [-3.47, -1.4, 0.06], "Al157": [1.44, 0.55, 3.52], "O145": [0.45, 4.28, 0.79], "Al200": [-4.35, 0.49, 1.65], "O170": [-3.85, 2.17, 2.01], "As100": [-1.81, 4.3, -1.55], "Al210": [3.34, 2.91, 2.26], "O153": [-5.07, -0.68, 0.37], "Al117": [-0.87, 5.48, 1.22], "Al225": [1.84, 5.34, 1.11], "H105": [-5.51, 2.42, -0.46], "Ga92": [-3.66, 3.57, -3.13], "As99": [-5.8, 2.7, -1.92]}, "top, those over 0.1 Å from the start": {"H249": [0.0, 0.0, 0.0], "H248": [-0.89, -0.54, 0.05], "O246": [0.77, 0.72, 0.38], "Al180": [-1.11, 0.35, 1.44], "Al114": [2.5, 0.51, 0.63], "Al171": [0.51, 2.54, 0.45], "O151": [-1.03, 2.12, 1.59], "O128": [-2.8, -0.2, 1.3], "In95": [-1.07, 0.39, -2.88], "As98": [-2.06, -1.81, -1.7], "O132": [2.37, -0.31, 2.24], "O191": [2.5, 2.27, 0.99], "Al210": [3.41, 2.99, 2.33]}, "end, those over 0.1 Å from the start": {"H249": [0.27, 0.22, -0.61], "H248": [-1.67, 0.96, -0.24], "O246": [0.54, 0.21, 0.32], "Al180": [-1.14, 0.46, 1.23], "Al114": [2.32, 0.39, 0.59], "Al171": [0.46, 2.67, 0.52], "O151": [-0.84, 2.2, 1.75], "O154": [-0.23, -0.14, 2.87], "O128": [-2.73, -0.38, 1.43], "In95": [-1.09, 0.34, -2.85], "As103": [0.14, 2.56, -1.88], "O145": [0.49, 4.41, 0.73], "As100": [-1.79, 4.19, -1.52], "Al117": [-0.82, 5.55, 1.28], "Al225": [1.88, 5.43, 1.11], "H105": [-5.42, 2.32, -0.45]}}, "run_times": ["r²SCAN relaxation in our DFT code (247 atoms): 162 s on 16 vCPUs (AMD EPYC).", "r²SCAN single point with a search for lower states in our DFT code, 4 runs (247 to 249 atoms): 107 to 140 s each on 32 vCPUs (AMD EPYC).", "sketches of the reaction's routes from a model of springs: 4 s on 2 vCPUs (AMD EPYC).", "searches for saddles and their ends with a learned potential, and not DFT (249 atoms): 29 s on one shared H100.", "r²SCAN single point in our DFT code, 2 runs (249 atoms): 54 to 71 s each on 16 vCPUs (AMD EPYC).", "r²SCAN relaxation of a reaction's end in our DFT code, 4 runs (249 atoms): 136 to 308 s each on 16 vCPUs (AMD EPYC).", "search of the reaction's routes with the learned potential PET-MAD (249 atoms): 881 s on 16 vCPUs (AMD EPYC).", "r²SCAN elastic band in our DFT code (249 atoms): 820 s on 32 vCPUs (AMD EPYC).", "HSE06 relaxation in our DFT code (247 atoms): 280 s on 32 vCPUs (AMD EPYC).", "HSE06 single point with a search for lower states in our DFT code, 2 runs (247 to 249 atoms): 50 to 54 s each on one H200.", "HSE06 relaxation of a reaction's end in our DFT code, 2 runs (249 atoms): 22 to 28 s each on one H200.", "HSE06 elastic band in our DFT code (249 atoms): 219 s on one H200.", "HSE06 single point with a search for lower states in our DFT code, 2 runs (249 atoms): 53 to 54 s each on one H100.", "HISS single point with a search for lower states in our DFT code, 2 runs (249 atoms): 76 to 82 s each on one H100.", "HISS single point with a search for lower states in our DFT code, 2 runs (247 to 249 atoms): 65 to 81 s each on one H200.", "RPBE single point with a search for lower states in our DFT code, 4 runs (247 to 249 atoms): 78 to 98 s each on 32 vCPUs (AMD EPYC).", "r²SCAN+rVV10 single point with a search for lower states in our DFT code, 4 runs (247 to 249 atoms): 88 to 107 s each on 32 vCPUs (AMD EPYC).", "r²SCAN displacements of hydrogen in our DFT code, 3 runs (249 atoms): 456 to 535 s each on 16 vCPUs (AMD EPYC)."]}